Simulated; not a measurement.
{"material": "amorphous Dy₀.₆Hf₀.₄O₁.₇ on GaN", "family": "amorphous insulators on GaN and silicon carbide", "design": {"channel": "GaN", "host": "Dy", "guest": "Hf", "share": 0.4, "nitrogen": 0}, "what": "one cell of amorphous Dy₀.₆Hf₀.₄O₁.₇", "formula": "Dy22Hf15O63", "method": "Quenched from the melt with the learned potential PET-MAD, which also gave the vibrations, and relaxed with its cell in r²SCAN (our DFT code). The gap with vibrations is from one snapshot, so its difference from the gap at rest is noisy. A gap is at Γ. It passes over one filled level for every 20 anions, and up to as many empty ones that are spread over fewer than ten atoms. The optical permittivity is from r²SCAN in VASP.", "check_against_measurements": {"summary": "Barriers for holes were compared with 18 photoemission values from three groups, mostly of simple oxides on GaN. A change of insulator within one group's values was 0.63 eV off, against 1.03 eV for predicting no change, but among the metal oxides alone it was hardly better than predicting no change. Barriers for electrons failed the same check (1.6 eV off, no better than no change), and oxynitrides, the interface's own dipole and the other properties are unchecked.", "properties": {"barrier for holes": {"bar": "missed, with an error in a change of 0.63 eV, where 0.5 was allowed and predicting no change gives 1.03", "least_change_taken_as_resolved": "0.65 eV"}}, "failed": {"barrier for electrons": "an error in a change of 1.63 eV, against a bar of 0.50 and 1.60 for predicting no change"}}, "known_limit": "Against 12 measured cases on GaN and SiC, ten of this method's conduction edges were within about 0.8 eV, as often high as low. MgO's was about 3 eV too low, and that of an oxide of Al and Ti 1.5 eV too high. So a change in the barrier for electrons between insulators was no better than predicting none. Where our DFT code holds a lanthanide's 4f shell in the core, it uses pslibrary's PAW files with an added f projector. That projector was set by agreement with VASP, so a repeat in VASP isn't wholly independent.", "caveats": ["The learned potential treated Dy as Y. DFT has Dy with its 4f shell in the core, so the edges leave out any 4f levels.", "By our own rule, a cell is partly crystallised if its cations' strongest Bragg peak is over half a perfect crystal's. Glassy ones have 0.15 to 0.4 of it, and some lie between.", "The hybrid's gaps of these glasses can miss those of real films by about 2 eV either way. Silica's is 9.9 eV against a measured 8.9 (Afanas'ev and Stesmans, 2000), and MgO's barriers on GaN are 2.3 eV for holes and 0.1 for electrons, against a measured 1.2 and 2.8 (Supardan and colleagues, 2019)."], "quench_ps": 13.8, "partly_crystallised": false, "density_g_cm3": 8.298, "optical_permittivity_zz": 3.777, "gap_ev": {"r2scan": 4.398, "hse06": 5.423, "dielectric_dependent_pbe0": 6.299, "dielectric_dependent_pbe0_with_vibrations": 6.078}, "cations": {"Dy": {"anions_around": 6.318, "median_bond_angstrom": 2.287}, "Hf": {"anions_around": 6.2, "median_bond_angstrom": 2.097}}, "largest_force_left_ev_angstrom": 0.02, "structure_from_learned_potential": {"lattice_angstrom": [[11.366, 0.0, 0.0], [0.0, 11.366, 0.0], [0.0, 0.0, 11.366]], "sites_fractional": [["Hf", 0.138, 0.8175, 0.861], ["Hf", 0.2785, 0.5873, 0.9721], ["O", 0.297, 0.8928, 0.839], ["Dy", 0.0107, 0.2628, 0.6398], ["Dy", 0.0274, 0.0445, 0.4262], ["O", 0.9375, 0.6696, 0.0864], ["Hf", 0.9398, 0.9309, 0.6866], ["Dy", 0.0341, 0.0661, 0.1002], ["O", 0.6801, 0.1122, 0.2664], ["O", 0.5722, 0.0429, 0.7932], ["Hf", 0.5025, 0.4607, 0.2088], ["O", 0.2294, 0.0948, 0.057], ["O", 0.9656, 0.7755, 0.7854], ["Dy", 0.2724, 0.0054, 0.2629], ["O", 0.8924, 0.1895, 0.3314], ["O", 0.5588, 0.6309, 0.2143], ["O", 0.1528, 0.4666, 0.4347], ["Hf", 0.2491, 0.5289, 0.2977], ["O", 0.4382, 0.9422, 0.1733], ["O", 0.8475, 0.0973, 0.0832], ["Dy", 0.4269, 0.7532, 0.1437], ["Dy", 0.5921, 0.4259, 0.5971], ["O", 0.131, 0.2108, 0.4913], ["O", 0.6095, 0.4715, 0.9628], ["O", 0.8111, 0.9574, 0.8081], ["O", 0.244, 0.7528, 0.5913], ["O", 0.2175, 0.7514, 0.0276], ["O", 0.3883, 0.4677, 0.9016], ["Dy", 0.5107, 0.1248, 0.1962], ["O", 0.4408, 0.6869, 0.9578], ["Hf", 0.1745, 0.7851, 0.4372], ["O", 0.1527, 0.3735, 0.728], ["Dy", 0.3083, 0.2813, 0.4284], ["O", 0.4071, 0.4433, 0.3507], ["Dy", 0.6362, 0.8903, 0.6917], ["Dy", 0.7868, 0.9451, 0.2146], ["Hf", 0.5332, 0.156, 0.6561], ["Hf", 0.9882, 0.4946, 0.1169], ["O", 0.4487, 0.3142, 0.1201], ["Dy", 0.8029, 0.2683, 0.1716], ["O", 0.5366, 0.299, 0.7758], ["O", 0.8036, 0.8194, 0.6062], ["Hf", 0.0762, 0.771, 0.145], ["Dy", 0.341, 0.353, 0.7461], ["Dy", 0.2973, 0.9344, 0.6455], ["Dy", 0.842, 0.7753, 0.9435], ["O", 0.1326, 0.4644, 0.9847], ["O", 0.9333, 0.4707, 0.2866], ["O", 0.3477, 0.5546, 0.1399], ["O", 0.3858, 0.1423, 0.3352], ["O", 0.1149, 0.1141, 0.268], ["O", 0.2108, 0.8222, 0.2545], ["O", 0.8341, 0.4343, 0.0598], ["O", 0.9228, 0.0929, 0.599], ["O", 0.589, 0.577, 0.479], ["O", 0.7072, 0.2626, 0.9584], ["O", 0.0206, 0.2974, 0.1248], ["Hf", 0.9877, 0.5256, 0.4728], ["Dy", 0.424, 0.6671, 0.5485], ["O", 0.2227, 0.3521, 0.2493], ["O", 0.0334, 0.8795, 0.9948], ["Hf", 0.0514, 0.4973, 0.8074], ["O", 0.6108, 0.0308, 0.5577], ["O", 0.4268, 0.3056, 0.5753], ["O", 0.3625, 0.1102, 0.7023], ["O", 0.9853, 0.9117, 0.2189], ["Hf", 0.8753, 0.7917, 0.4412], ["O", 0.124, 0.5956, 0.1911], ["O", 0.8395, 0.9634, 0.4065], ["O", 0.83, 0.6155, 0.4911], ["O", 0.7001, 0.4941, 0.7459], ["O", 0.8924, 0.5678, 0.8711], ["O", 0.0261, 0.6932, 0.3906], ["O", 0.9344, 0.3635, 0.5035], ["O", 0.4588, 0.5433, 0.6971], ["O", 0.9273, 0.3506, 0.804], ["O", 0.0207, 0.8721, 0.5242], ["O", 0.6666, 0.2555, 0.5738], ["Dy", 0.7129, 0.583, 0.3305], ["Dy", 0.712, 0.0597, 0.9397], ["O", 0.2219, 0.9574, 0.4502], ["O", 0.6604, 0.3999, 0.2546], ["O", 0.3126, 0.6703, 0.3851], ["O", 0.3445, 0.2481, 0.9106], ["Dy", 0.8244, 0.6397, 0.6934], ["O", 0.469, 0.829, 0.628], ["Dy", 0.3718, 0.057, 0.906], ["Dy", 0.2282, 0.2918, 0.0685], ["Hf", 0.5233, 0.3047, 0.9523], ["Dy", 0.0453, 0.3009, 0.3289], ["O", 0.1716, 0.6367, 0.8319], ["O", 0.9999, 0.5576, 0.6478], ["O", 0.7243, 0.8901, 0.0405], ["O", 0.6739, 0.7194, 0.8167], ["Dy", 0.7503, 0.1299, 0.4577], ["O", 0.5298, 0.1259, 0.0047], ["O", 0.1043, 0.9566, 0.7427], ["Hf", 0.5448, 0.5912, 0.8493], ["Hf", 0.7845, 0.4142, 0.8908], ["O", 0.7737, 0.7635, 0.3008]]}, "structure_after_r2scan": {"lattice_angstrom": [[11.301, 0.217, 0.155], [0.217, 11.387, 0.142], [0.155, 0.142, 11.299]], "sites_fractional": [["Hf", 0.1389, 0.8167, 0.8562], ["Hf", 0.2686, 0.5838, 0.986], ["O", 0.2934, 0.898, 0.8341], ["Dy", 0.011, 0.2563, 0.6422], ["Dy", 0.0237, 0.0432, 0.4207], ["O", 0.9387, 0.6733, 0.088], ["Hf", 0.9358, 0.9278, 0.682], ["Dy", 0.0362, 0.0608, 0.0957], ["O", 0.681, 0.1148, 0.2651], ["O", 0.5663, 0.0419, 0.7963], ["Hf", 0.5123, 0.4599, 0.2082], ["O", 0.2326, 0.0889, 0.0545], ["O", 0.9664, 0.7753, 0.7851], ["Dy", 0.2738, 0.0037, 0.2592], ["O", 0.8921, 0.1906, 0.3321], ["O", 0.5635, 0.6308, 0.2141], ["O", 0.1578, 0.4584, 0.4384], ["Hf", 0.2523, 0.5259, 0.2979], ["O", 0.443, 0.9406, 0.1723], ["O", 0.8499, 0.0961, 0.08], ["Dy", 0.4236, 0.7524, 0.1434], ["Dy", 0.5952, 0.4262, 0.6016], ["O", 0.1294, 0.2037, 0.4893], ["O", 0.6055, 0.4735, 0.9702], ["O", 0.8056, 0.9554, 0.8055], ["O", 0.2429, 0.7572, 0.5948], ["O", 0.2166, 0.7542, 0.0228], ["O", 0.3883, 0.4693, 0.9088], ["Dy", 0.5108, 0.1211, 0.1959], ["O", 0.4349, 0.6884, 0.9585], ["Hf", 0.1758, 0.7839, 0.4378], ["O", 0.152, 0.3702, 0.7232], ["Dy", 0.3071, 0.2803, 0.4339], ["O", 0.4084, 0.4372, 0.3486], ["Dy", 0.6302, 0.8902, 0.6939], ["Dy", 0.7876, 0.9479, 0.2135], ["Hf", 0.5309, 0.1599, 0.6578], ["Hf", 0.9868, 0.4953, 0.1155], ["O", 0.4568, 0.3127, 0.1277], ["Dy", 0.8042, 0.2668, 0.1694], ["O", 0.5368, 0.3009, 0.7771], ["O", 0.8006, 0.8199, 0.6054], ["Hf", 0.0772, 0.7696, 0.1457], ["Dy", 0.3406, 0.3649, 0.7497], ["Dy", 0.295, 0.9408, 0.6408], ["Dy", 0.8395, 0.7756, 0.9424], ["O", 0.1316, 0.4552, 0.9822], ["O", 0.9404, 0.4781, 0.2888], ["O", 0.3579, 0.556, 0.144], ["O", 0.3799, 0.1388, 0.3349], ["O", 0.1138, 0.1163, 0.2608], ["O", 0.2194, 0.8169, 0.2476], ["O", 0.8324, 0.4393, 0.0639], ["O", 0.9178, 0.0922, 0.5936], ["O", 0.5914, 0.5775, 0.4791], ["O", 0.7088, 0.2653, 0.963], ["O", 0.0173, 0.299, 0.1265], ["Hf", 0.9917, 0.5249, 0.474], ["Dy", 0.4248, 0.6696, 0.5501], ["O", 0.2224, 0.3523, 0.2495], ["O", 0.0307, 0.8806, 0.9937], ["Hf", 0.0529, 0.4956, 0.8061], ["O", 0.6064, 0.0337, 0.5581], ["O", 0.4282, 0.3106, 0.5771], ["O", 0.3589, 0.1135, 0.7017], ["O", 0.9895, 0.9135, 0.2239], ["Hf", 0.8755, 0.7907, 0.438], ["O", 0.1366, 0.5897, 0.1701], ["O", 0.836, 0.9628, 0.4056], ["O", 0.8317, 0.6178, 0.4918], ["O", 0.6993, 0.4951, 0.7482], ["O", 0.8908, 0.5687, 0.8721], ["O", 0.0336, 0.6904, 0.3816], ["O", 0.9367, 0.3656, 0.508], ["O", 0.4556, 0.5446, 0.6996], ["O", 0.9297, 0.3502, 0.8085], ["O", 0.0183, 0.8668, 0.5193], ["O", 0.6691, 0.2539, 0.5786], ["Dy", 0.7173, 0.5842, 0.3288], ["Dy", 0.7119, 0.0629, 0.9385], ["O", 0.2192, 0.954, 0.4449], ["O", 0.6698, 0.4007, 0.2615], ["O", 0.3113, 0.6618, 0.3903], ["O", 0.3428, 0.2525, 0.9137], ["Dy", 0.8215, 0.6403, 0.6945], ["O", 0.4677, 0.8313, 0.624], ["Dy", 0.3742, 0.0589, 0.9016], ["Dy", 0.2213, 0.2843, 0.0733], ["Hf", 0.5196, 0.3077, 0.9551], ["Dy", 0.0442, 0.3003, 0.3306], ["O", 0.1708, 0.6327, 0.8358], ["O", 0.0025, 0.5619, 0.6471], ["O", 0.7237, 0.8965, 0.0418], ["O", 0.6702, 0.72, 0.8196], ["Dy", 0.7475, 0.1306, 0.456], ["O", 0.5291, 0.1277, 0.0028], ["O", 0.0998, 0.9568, 0.7337], ["Hf", 0.5391, 0.5925, 0.8524], ["Hf", 0.7844, 0.4171, 0.8959], ["O", 0.7765, 0.7656, 0.2989]]}, "run_times": ["r²SCAN and HSE06 on the channel's crystal in our DFT code (4 atoms): 11 s on 16 vCPUs (Intel Xeon).", "melt, quench and vibrations of the glass with PET-MAD, 6 runs (100 atoms): 856 to 1,541 s each on 4 vCPUs (AMD EPYC, Intel Xeon).", "r²SCAN relaxation of the glass in our DFT code, 6 runs (100 atoms): 119 to 404 s each on 16 vCPUs (AMD EPYC, Intel Xeon).", "levels of the glass in our DFT code, once with HSE06 and twice with dielectric-dependent PBE0, 6 runs (100 atoms): 365 to 754 s each on 16 vCPUs (AMD EPYC).", "melt and quench of the insulator on the channel with PET-MAD, 10 runs (285 atoms): 618 to 1,987 s each on 16 vCPUs (AMD EPYC, Intel Xeon).", "r²SCAN relaxation of the stack in our DFT code, 10 runs (375 atoms): 428 to 2,221 s each on 16 vCPUs (Intel Xeon)."]}